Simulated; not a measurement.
{"formula": "Zr4NiC3", "space_group": "P6_3/mmc", "property": "orbital make-up of the electronic states", "method": {"name": "r²SCAN, with Löwdin's projections of the states", "program": "our DFT code", "known_error": "In our tests on 61 crystals, our DFT code and VASP agreed within 0.05 eV on a centre and 1 point on a share nine times in ten, but another choice of orbitals often changes a share by 10 to 60% of itself, and typically moves a centre by 0.1 eV, or by 0.3 for an early metal's d and 0.7 for a metal's p."}, "notes": ["Our DFT code projects the states on free atoms' orbitals, made orthogonal by Löwdin's method, and our own script averages over energy, so counts and shares are approximate.", "A shell's centre is the mean energy of the middle 80% of its filled states, over all its element's atoms, and its marks are the means around their 10% and 90% points. Its count includes its share of the bonds, so a formally empty shell has one too.", "Energies are from the Fermi level, and states are counted down to −12 eV, or −17 for Zr 4d and C 2p. A shell may have gaps between its marks, so its centre is a mean and needn't be a level. Weight in a distant band can pull a mark far out, and the centre too.", "Densities of states are of both spins, and are converged to about 5%, except beside narrow peaks and in dips. Those at the Fermi level are averaged over about 0.1 eV, so beside a steep edge they take in its tail.", "The rest of the states lies in shells that aren't named, such as most elements' outer s, or in no orbital, as between the atoms. Most metals' empty p shells aren't projected on, so their neighbours' counts and shares take in part of that weight."], "values": {"filled_shells": {"Zr 4d": {"electrons_per_atom": 2.9, "centre_eV": null, "lower_mark_eV": null, "upper_mark_eV": -0.8}, "Ni 3d": {"electrons_per_atom": 8.9, "centre_eV": -1.88, "lower_mark_eV": -2.8, "upper_mark_eV": -1.0}, "C 2p": {"electrons_per_atom": 3.3, "centre_eV": -2.86, "lower_mark_eV": -4.4, "upper_mark_eV": -1.6}}, "states_at_the_fermi_level_per_eV_per_atom": 0.22, "mean_states_per_eV_per_atom_in_ranges_from_the_fermi_level": {"−1.5 to 0 eV": 0.44, "−0.3 to 0 eV": 0.3, "0 to 0.3 eV": 0.27, "0 to 1.5 eV": 0.39}, "shares_at_the_fermi_level_percent": {"Zr 4d": 66, "Ni 3d": 15, "C 2p": 8, "the rest": 11}, "states_at_the_fermi_level_per_eV_per_atom_of_its_element": {"Zr 4d": 0.29, "Ni 3d": 0.27, "C 2p": 0.044}}, "structure": {"cell": {"a": 3.341, "c": 23.509}, "sites": [["Zr", "4e", 0, 0, 0.1697], ["Zr", "4f", "1/3", "2/3", 0.0561], ["Ni", "2c", "1/3", "2/3", 0.25], ["C", "2a", 0, 0, 0], ["C", "4f", "1/3", "2/3", 0.6178]], "relaxed_in": "r²SCAN", "starting_structure": "a calculated one from the Open Quantum Materials Database"}, "ground_state": {"method": "r²SCAN", "program": "our DFT code", "energy_above_hull_meV_per_atom": 94, "magnetic_order": "none"}, "notes_on_the_results": {"notes": ["Part of Zr 4d lies far down, among the s bands, which pull its lower mark down to −7.9 eV, and can pull its centre too, which comes out at −2.93 eV, so neither is given as a value.", "Within 1.5 eV of the Fermi level the density of states, per eV and atom and averaged over about 0.1 eV, is highest (0.75) at the lower end of that range. Within 1.5 eV of the Fermi level it is lowest (0.22) at the Fermi level."]}, "run_times": {"this_property": ["Our DFT code, r²SCAN single point with density of states (16 atoms, 432 k-points, 1,587-point k-mesh for the density of states): 34 s on 16 vCPUs (Intel Xeon)."]}}